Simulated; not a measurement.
{"formula": "Sr4RhCu3", "space_group": "Pmm2", "property": "electric field gradients and quadrupole couplings", "method": {"name": "r²SCAN", "program": "dft", "known_error": "In our tests on 74 crystals, 83 quadrupole couplings of various elements lay typically 10% from the measured ones, and within 25% four times in five, though small ones can be far off."}, "notes": ["The gradients are for atoms at rest. Vzz is the tensor's principal value of largest size. A coupling is the size of eQVzz/h, for the isotope's tabulated quadrupole moment Q (Stone, IAEA, INDC(NDS)-0833, 2021). A site's number counts its element's sites in the structure's order."], "caution": "Some of these results are doubtful; see the notes after them.", "values": {"sites": {"Sr1": {"Vzz_1e21_V_per_m2": 2.15, "asymmetry": 0.59, "isotope": "87Sr", "quadrupole_coupling_size_MHz": 15.8, "highest_NQR_line_MHz": 2.56}, "Sr2": {"Vzz_1e21_V_per_m2": -4.54, "asymmetry": 0.04, "isotope": "87Sr", "quadrupole_coupling_size_MHz": 33.4, "highest_NQR_line_MHz": 5.57}, "Sr3": {"Vzz_1e21_V_per_m2": -2.46, "asymmetry": 0.43, "isotope": "87Sr", "quadrupole_coupling_size_MHz": 18.2, "highest_NQR_line_MHz": 2.98}, "Sr4": {"Vzz_1e21_V_per_m2": -5.15, "asymmetry": 0.46, "isotope": "87Sr", "quadrupole_coupling_size_MHz": 38.0, "highest_NQR_line_MHz": 6.21}, "Rh": {"Vzz_1e21_V_per_m2": 3.28, "asymmetry": 0.14}, "Cu1": {"Vzz_1e21_V_per_m2": 3.04, "asymmetry": 0.85, "Vzz_axis": "along b", "isotope": "63Cu", "quadrupole_coupling_size_MHz": 16.2, "highest_NQR_line_MHz": 9.01}, "Cu2": {"Vzz_1e21_V_per_m2": -3.83, "asymmetry": 0.85, "Vzz_axis": "along a", "isotope": "63Cu", "quadrupole_coupling_size_MHz": 20.4, "highest_NQR_line_MHz": 11.4}, "Cu3": {"Vzz_1e21_V_per_m2": -3.3, "asymmetry": 0.76, "Vzz_axis": "along a", "isotope": "63Cu", "quadrupole_coupling_size_MHz": 17.5, "highest_NQR_line_MHz": 9.58}}}, "structure": {"cell": {"a": 4.353, "b": 4.461, "c": 11.351}, "sites": [["Sr", "1a", 0, 0, 0], ["Sr", "1b", 0, 0.5, 0.4785], ["Sr", "1c", 0.5, 0, 0.7077], ["Sr", "1d", 0.5, 0.5, 0.2105], ["Rh", "1a", 0, 0, 0.2942], ["Cu", "1b", 0, 0.5, 0.8019], ["Cu", "1c", 0.5, 0, 0.4013], ["Cu", "1d", 0.5, 0.5, 0.901]], "relaxed_in": "r²SCAN", "starting_structure": "a calculated one from the Alexandria database"}, "ground_state": {"method": "r²SCAN", "program": "dft", "energy_above_hull_meV_per_atom": 43, "magnetic_order": "none"}, "notes_on_the_results": {"notes": ["By Löwdin's projections, Cu1's d orbitals hold 9.79 electrons, and dxy + dx²−y² − (dxz + dyz)/2 − dz² is −0.01, with z along the axis of Vzz; Cu2's d orbitals hold 9.74 electrons, and dxy + dx²−y² − (dxz + dyz)/2 − dz² is +0.03, with z along the axis of Vzz; Cu3's d orbitals hold 9.79 electrons, and dxy + dx²−y² − (dxz + dyz)/2 − dz² is +0.01, with z along the axis of Vzz. These counts move charge from anions to cations, so they compare only between sites with like neighbours, and to about 0.03 electron. A positive imbalance makes Vzz more positive, but uneven p orbitals, which aren't counted, often outweigh it.", "At Sr1, Sr2, Sr3, Sr4 and Rh, a coarser mesh of k-points may change the gradient by up to a quarter, or by 0.04 × 10²¹ V/m² where it is small.", "Where the asymmetry is near 1, Vzz's sign and axis say little."]}, "run_times": {"this_property": ["r²SCAN single point with electric field gradients, 2 runs (8 atoms): 29 s (800 k-points) and 48 s (1,690 k-points) on 16 vCPUs (AMD EPYC).", "r²SCAN single point (8 atoms, 384 k-points): 73 s on 4 vCPUs (AMD EPYC).", "Together these used 25 vCPU-minutes."]}}